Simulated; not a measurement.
{"formula": "MgGaRhO4", "space_group": "P4_122", "property": "electric field gradients and quadrupole couplings", "method": {"name": "r²SCAN", "program": "dft", "known_error": "In our tests on 74 crystals, 83 quadrupole couplings of various elements lay typically 10% from the measured ones, and within 25% four times in five, though small ones can be far off."}, "notes": ["The gradients are for atoms at rest. Vzz is the tensor's principal value of largest size. A coupling is the size of eQVzz/h, for the isotope's tabulated quadrupole moment Q (Stone, IAEA, INDC(NDS)-0833, 2021). A site's number counts its element's sites in the structure's order.", "The remaining notes are on the crystal's structure and ground state.", "In our tests on compounds of Rh, Ir, Pd, Pt or Au with oxygen or a halogen, the gap in r²SCAN was typically 30 to 50% narrower than HSE06's, which may itself be too wide."], "caution": "Some of these results are doubtful; see the notes after them.", "values": {"sites": {"Mg": {"Vzz_1e21_V_per_m2": 0.42, "asymmetry": 0.37, "isotope": "25Mg", "quadrupole_coupling_size_MHz": 2.04, "highest_NQR_line_MHz": 0.598}, "Ga": {"Vzz_1e21_V_per_m2": -2.53, "asymmetry": 0.84, "Vzz_axis": "at 35° to its shortest bond (to O)", "isotope": "69Ga", "quadrupole_coupling_size_MHz": 10.5, "highest_NQR_line_MHz": 5.82}, "Rh": {"Vzz_1e21_V_per_m2": 1.25, "asymmetry": 0.16}, "O1": {"Vzz_1e21_V_per_m2": 9.0, "asymmetry": 0.81, "isotope": "17O", "quadrupole_coupling_size_MHz": 5.57, "highest_NQR_line_MHz": 1.52}, "O2": {"Vzz_1e21_V_per_m2": -8.49, "asymmetry": 0.5, "isotope": "17O", "quadrupole_coupling_size_MHz": 5.26, "highest_NQR_line_MHz": 1.51}}}, "structure": {"cell": {"a": 5.912, "c": 8.371}, "sites": [["Mg", "4a", 0, 0.2446, 0], ["Ga", "4c", 0.2513, 0.2513, 0.375], ["Rh", "4b", 0.5, 0.2449, 0], ["O", "8d", 0.0048, 0.2516, 0.7535], ["O", "8d", 0.2509, 0.4886, 0.9944]], "relaxed_in": "r²SCAN", "starting_structure": "a calculated one from the Open Quantum Materials Database"}, "ground_state": {"method": "r²SCAN", "program": "dft", "energy_above_hull_meV_per_atom": 0, "magnetic_order": "none"}, "notes_on_the_results": {"notes": ["By Löwdin's projections, Ga's p orbital along the axis of Vzz holds 0.44 electrons, and the two across it 0.43 each on average. These counts move charge from anions to cations, so they compare only between sites with like neighbours, and to about 0.03 electron. In our tests an imbalance of under 0.2 electron followed the gradient poorly.", "Where the asymmetry is near 1, Vzz's sign and axis say little."]}, "run_times": {"this_property": ["r²SCAN single point with electric field gradients (28 atoms, 150 k-points): 37 s on 4 vCPUs (AMD EPYC).", "r²SCAN single point (28 atoms, 150 k-points): 59 s on 4 vCPUs (AMD EPYC).", "Together these used 6.4 vCPU-minutes."]}}